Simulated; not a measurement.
{"formula": "AgNO3", "space_group": "P2_12_12", "property": "band gap", "method": {"name": "HSE06, without phonons or spin–orbit coupling, but for the values that name the coupling", "program": "dft", "known_error": "In our tests on 80 compounds of Cu or Ag, HSE06 missed the measured gap by 0.35 eV on average, and was usually too narrow."}, "notes": ["HSE06's band edges were sought on its k-mesh, at points where the ground state's bands lie at or near their edges, and where its own levels pointed to a narrower gap. So a place that symmetry doesn't fix is usually taken from those bands, and is only rough.", "Coordinates of k are in the reciprocal axes of the conventional cell."], "structure": {"cell": {"a": 3.885, "b": 6.47, "c": 5.237}, "sites": [["Ag", "2a", 0, 0, 0.2063], ["N", "2b", 0, 0.5, 0.2873], ["O", "2b", 0, 0.5, 0.5278], ["O", "4c", 0.1747, 0.3682, 0.1681]], "relaxed_in": "r²SCAN", "starting_structure": "a calculated one from the Alexandria database"}, "values": {"band_gap_eV": 3.86, "gap_type": "direct", "valence_top_at": "near k = (0.32, 0, 0)", "conduction_bottom_at": "near k = (0.32, 0, 0)", "least_direct_gap_eV": 3.86, "band_gap_with_spin_orbit_eV": 3.84}, "ground_state": {"method": "r²SCAN", "program": "dft", "energy_above_hull_meV_per_atom": 26, "band_gap_eV": 2.5, "magnetic_order": "none"}, "notes_on_the_results": {"notes": ["The gap with spin–orbit coupling is HSE06's, less the 0.02 eV that the coupling takes from the gap in r²SCAN on this structure.", "The remaining notes are on the crystal's structure and ground state.", "The crystal lies 26 meV per atom above another structure of this formula, one from the Materials Project in space group Pbca."]}, "run_times": {"this_property": ["HSE06 single point with band energies (10 atoms, 90 k-points, bands at 9 k-points): 10 s on 16 vCPUs (AMD EPYC).", "r²SCAN+SOC single point with band energies (10 atoms, 72 k-points, with a search for the band edges over many further k-points): 10 s on 16 vCPUs (AMD EPYC).", "Together these used 5.3 vCPU-minutes.", "Of these, the runs added for a study of the band edges with spin–orbit coupling (methods run: r²SCAN+SOC) used 2.7 vCPU-minutes.", "A calculation may also rest on runs that weren't added for it."]}}